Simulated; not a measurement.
{"formula": "Al2PuCmO6", "space_group": "Cm", "property": "refractive index and optical absorption", "method": {"name": "r²SCAN by independent particles, moved to HSE06's gap, without excitons, local fields, phonons or spin–orbit coupling", "program": "dft", "known_error": "We have no test on magnets, and in our tests on 54 other crystals with direct gaps over 1.2 eV, it missed the refractive index measured below the gap by 3% on average."}, "notes": ["Spin–orbit coupling, which is left out, splits a partly filled f shell, and may change the gap and this spectrum markedly.", "The onsets share the error of HSE06's gap. We have no test on such magnets, and in our tests on four magnetic dioxides of actinides HSE06 missed the measured gap by 0.3 eV on average.", "Coordinates of k are in the reciprocal axes of the conventional cell.", "The remaining notes are on the crystal's structure and ground state.", "Nearly all the compounds of Cm from which the hull is built are copies of like elements' compounds, so a missing competing phase is likelier than usual.", "A partly filled 5f shell has several states in r²SCAN, and a calculation can end in one that is up to 0.1 eV per atom above the lowest, with another gap and another ranking of the magnetic orders.", "r²SCAN puts the filled 5f levels of plutonium too high and the empty ones too low, so the real gap may be much wider than r²SCAN's, as it was by 1.5 to 2 eV in our tests of three dioxides.", "r²SCAN can choose the wrong magnetic order, or give one to a crystal that really has none."], "caution": "Some of these results are doubtful; see the notes after them.", "values": {"refractive_index_at_long_wavelengths": 2.05, "electronic_permittivity": 4.18, "refractive_index_at_589_nm": 2.09, "refractive_index_at_589_nm_by_polarisation": {"along b": 2.07, "at 6° from a": 2.08, "nearly perpendicular to the ab plane": 2.12}, "birefringence_at_long_wavelengths": 0.042, "birefringence_at_589_nm": 0.053, "abbe_number": 25, "onset_of_direct_absorption_at_1_per_μm_eV": 3.16, "onset_above_band_gap_eV": 0.06, "onset_of_direct_absorption_at_10_per_μm_eV": 3.27, "direct_absorption_at_589_nm_per_μm": 0, "efficiency_of_an_ideal_solar_cell_0.5_μm_thick_by_direct_absorption_percent": 2.7}, "structure": {"cell": {"a": 7.466, "b": 7.461, "c": 5.306, "beta": 134.39}, "sites": [["Al", "4b", 0, 0.2499, 0], ["Pu", "2a", 0.002, 0, 0.5011], ["Cm", "2a", 0.4962, 0, 0.4983], ["O", "2a", 0.5537, 0, 0.0264], ["O", "2a", 0.9428, 0, 0.9675], ["O", "4b", 0.2519, 0.2088, 1.0034], ["O", "4b", 0.251, 0.2333, 0.5001]], "relaxed_in": "r²SCAN", "starting_structure": "a guess, made by putting other elements into another crystal's structure, with its cell estimated from like compounds, by learned potentials and a fit to DFT's volumes"}, "ground_state": {"method": "r²SCAN", "program": "dft", "energy_above_hull_meV_per_atom": 5, "magnetic_order": "ferrimagnetic"}, "notes_on_the_results": {"notes": ["Every transition is moved up by 2.39 eV, which makes the least direct gap 3.12 eV, as in HSE06. The band gap in HSE06 is 3.10 eV, and without phonons nothing is absorbed between the two.", "The transition across r²SCAN's least direct gap, at the zone-boundary point k = (1, 0, −0.5), is forbidden or nearly so: its Kane energy 2|p|²/m is under 0.01 eV. No transition at that point up to 3.0 eV higher has a mean Kane energy of 1 eV.", "The polarisations' onsets lie close together: their spread, from where one reaches 1 per μm to where all do, is 0.02 eV.", "Up to 10 eV, the mean ε₂, smoothed by 0.1 eV, has peaks of 1.2 at 3.4 eV and 1.0 at 4.9 eV.", "Sunlight (AM1.5G) offers 1.4 mA/cm² above the band gap of 3.10 eV, of which a film 500 nm thick on a mirror, with no reflection at its front, absorbs 1.1. With only the radiative loss of a perfect absorber with that gap, a film's efficiency would be 2.7%. That is as uncertain as the absorption near the edge.", "The shift exceeds the gap that it corrects, so the strength of the absorption near the edge is uncertain. Where that absorption is strong, the index is uncertain too, even at long wavelengths. In a magnet one shift for all transitions is crude, and those within an ion's own shell, which colour many such crystals, are missing. With Pu and Cm, spin–orbit coupling could lower the edge by anything from almost nothing to about 1.2 eV, and no value from this spectrum is corrected for that. If p, d or f levels of Pu and Cm form a band edge, spin–orbit coupling mixes them, which can brighten a weak or forbidden transition, though not one that parity forbids. r²SCAN misplaces the f levels of Pu and Cm, so the transitions from or to them are unreliable.", "The remaining notes are on the crystal's structure and ground state.", "The ground state's moments on plutonium are the spins alone, without the orbital moments that spin–orbit coupling brings. The real moments on plutonium, and their order, may be quite different, or they may vanish."]}, "run_times": {"this_property": ["HSE06 single point with band energies, 2 runs (10 atoms, 4×4×4 k-mesh, bands at 1 k-point, spin-polarised): 68 to 75 s each on 16 vCPUs (Intel Xeon).", "PBEsol+U single point, 2 runs (10 atoms, 3×3×3 k-mesh, spin-polarised): 12 to 16 s each on 4 vCPUs (Intel Xeon).", "PBEsol+U search for the lowest filling of the orbitals (10 atoms, 3×3×3 k-mesh, spin-polarised, light settings): 44 s on 4 vCPUs (Intel Xeon).", "r²SCAN single point with independent-particle optics, 2 runs (10 atoms, 7×7×7 k-mesh, spin-polarised): 53 s (1 k-point for the optics, 37 empty bands) and 4.4 min (50 empty bands, k·p interpolation between the k-points) on 16 vCPUs (Intel Xeon).", "Together these used 2.1 vCPU-hours."]}}